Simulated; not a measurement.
{"material": "amorphous Si₆₇Zr₁₈Al₁₅ oxide", "nominal_atomic_percent": {"Al": 5.13, "O": 65.81, "Si": 22.91, "Zr": 6.15}, "how_its_cells_were_made": "The learned potential PET-MAD-S 1.6 cooled 6 melts of about 101 atoms (starting temperature 3900 to 4200 K) at 85 to 93 K/ps, with its pressure corrected to DFT's, to 45% of their starting temperature, and then to 300 K in a few ps. VASP, in r²SCAN+rVV10 without spin, then relaxed each glass's atoms and volume at 0 K. Springs kept the hot anions from pairing. So fast a quench leaves more disorder than a real glass has, and the composition may really crystallise or unmix.", "cell": "Number 2 of 6. One cell's values scatter about the glass's.", "atoms_in_the_cell": {"Al": 4, "O": 64, "Si": 23, "Zr": 6}, "structure": {"method": "A learned potential's quench, last relaxed in r²SCAN+rVV10 by our DFT code.", "cubic_cell_side_angstrom": 11.166, "positions_angstrom": {"Al": [[5.46, 7.25, 5.58], [7.47, 2.64, 6.79], [6.15, 2.51, 10.5], [0.49, 9.12, 1.64]], "O": [[10.23, 7.6, 6.94], [0.96, 9.3, 6.41], [10.2, 8.19, 1.47], [10.17, 2.48, 0.61], [4.58, 2.0, 11.01], [4.3, 4.14, 3.94], [1.81, 1.61, 10.79], [1.94, 4.13, 2.14], [8.12, 10.17, 5.17], [3.58, 1.88, 7.62], [1.35, 9.81, 0.24], [5.61, 11.14, 1.67], [11.0, 2.96, 8.1], [7.66, 0.95, 6.89], [8.45, 3.79, 7.6], [1.98, 9.25, 8.87], [11.15, 10.63, 2.36], [10.37, 8.89, 4.49], [10.61, 9.65, 8.51], [3.32, 10.87, 6.09], [6.02, 2.46, 8.74], [4.56, 8.68, 5.45], [8.85, 2.19, 9.51], [10.17, 7.22, 9.62], [0.76, 2.06, 2.54], [7.49, 1.34, 0.27], [6.2, 6.81, 4.11], [5.69, 8.39, 9.27], [10.51, 3.6, 5.45], [9.95, 5.68, 0.75], [7.02, 1.8, 2.81], [6.45, 9.85, 7.28], [1.38, 0.35, 7.72], [5.74, 0.01, 5.22], [9.7, 3.66, 3.08], [1.56, 8.3, 2.66], [9.82, 1.26, 4.32], [4.34, 4.35, 8.02], [3.53, 10.82, 10.29], [6.46, 6.34, 1.46], [4.01, 5.95, 5.93], [0.91, 7.05, 5.07], [9.98, 0.18, 10.99], [3.88, 10.35, 3.57], [6.4, 7.2, 7.01], [7.82, 6.22, 10.41], [8.23, 8.46, 8.5], [3.04, 0.59, 1.51], [2.04, 4.31, 4.86], [0.13, 6.08, 2.78], [3.46, 8.19, 10.69], [1.9, 1.92, 5.65], [2.88, 6.38, 3.54], [3.67, 6.87, 8.42], [8.24, 10.72, 2.17], [6.92, 4.5, 3.2], [6.6, 4.03, 0.0], [7.97, 2.97, 5.08], [5.73, 2.94, 6.27], [8.61, 6.57, 2.94], [9.86, 4.62, 9.67], [5.14, 6.1, 10.44], [1.91, 5.11, 7.4], [4.32, 1.76, 3.33]], "Si": [[2.57, 9.51, 10.35], [9.8, 8.24, 8.39], [4.88, 2.87, 7.69], [6.5, 5.62, 0.01], [7.11, 0.6, 1.78], [4.51, 7.39, 9.72], [9.12, 1.51, 10.92], [9.41, 5.99, 10.35], [0.92, 9.96, 7.88], [1.38, 6.99, 3.51], [11.14, 8.22, 5.72], [2.57, 0.92, 6.76], [3.34, 5.25, 4.57], [9.55, 3.4, 8.66], [3.3, 1.05, 11.07], [9.93, 6.75, 2.06], [9.48, 2.84, 4.47], [4.41, 10.21, 5.11], [3.42, 5.58, 7.52], [7.06, 10.84, 6.16], [7.03, 6.09, 2.96], [4.29, 0.32, 2.53], [6.7, 8.43, 7.99]], "Zr": [[6.08, 3.01, 4.04], [2.45, 2.77, 3.43], [0.91, 3.55, 6.57], [0.45, 0.77, 0.9], [11.12, 3.91, 1.81], [9.48, 10.56, 3.77]]}}, "density": {"method": "The volume that VASP's r²SCAN+rVV10 gave after the learned potential's quench.", "known_error": "It was 4% from the measured density (root mean square) in 45 oxide glasses and dense films.", "g_per_cm3": 2.77}, "thermal_conductivity": {"method": "Calculated by the harmonic theory of Allen and Feldman, in r²SCAN+rVV10 without spin, by our plane-wave PAW DFT code. That relaxed the cell's atoms again at its volume, to 0.003 eV/Å, and found its force constants by perturbation theory, at 500 eV and Γ. They were interpolated to 4×4×4 wavevectors, with the long-ranged forces of the Born charges. A mode's diffusivity sums its couplings to the others by the heat flux, and we gave that sum's delta function a Gaussian's standard deviation of 1.5 meV, which is four spacings of the lower half of the modes. The modes have Bose–Einstein statistics, and the structure is frozen at every temperature. Anharmonicity, the long free paths of sound waves, any electrons' heat and a film's interfaces are left out.", "known_error": "It usually reads low, and it failed its check on films. For about 55 bulk oxide glasses at room temperature, it gave a median 0.8 of the measured value, and 0.65 to 1.1 for eight in ten. About a quarter of those were measured as diffusivities, which we multiplied by our own heat capacities. For 19 oxide and nitride films the median was 0.8 too, but that range was 0.5 to 1.6, and it predicted the changes between one laboratory's films no better than assuming none. In–Zn and In–Ga–Zn oxides read 0.45 to 0.75, and no oxide of Hf or Zr could be checked. Other temperatures are nearly unchecked, and the cold values can be much lower still, as Si₃N₄'s was at 100 K.", "at_300_k_w_per_m_k": 0.77, "along_x_y_and_z_at_300_k_w_per_m_k": [0.815, 0.719, 0.775], "by_temperature_w_per_m_k": {"100 K": 0.386, "150 K": 0.533, "200 K": 0.636, "250 K": 0.712, "300 K": 0.77, "400 K": 0.85, "500 K": 0.901, "600 K": 0.934}}, "dielectric_response": {"method": "Perturbation theory in r²SCAN+rVV10 by our DFT code, on a shifted 2×2×2 mesh, with the ions' part from the harmonic modes at Γ. One soft mode can dominate that part in a cell.", "known_error": "These weren't themselves checked against measurements. In 356 oxide cells both constants were a median 2% above those of a method in VASP, whose static constant erred by about 25% against measured oxides. That one was 1.6 to 1.8 times too high for five of nine films with much La or Zr, and only 0.4 to 0.6 of the four highest measured constants, those of Nb₂O₅, SrTa₂O₆, LaLuO₃ and a bismuth borate.", "electronic_dielectric_constant": 2.51, "static_dielectric_constant": 5.76, "mean_born_charges_e": {"Al": 2.78, "O": -1.76, "Si": 3.29, "Zr": 4.27}}, "run_times": ["r²SCAN+rVV10 relaxation, perturbation theory with a field and Allen–Feldman sums in our DFT code (97 atoms): 431 s on 16 vCPUs (AMD EPYC)."]}